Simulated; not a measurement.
{"formula": "NbPd6Bi", "space_group": "P4/mmm", "property": "orbital make-up of the electronic states", "method": {"name": "r²SCAN, with Löwdin's projections of the states", "program": "our DFT code", "known_error": "In our tests on 61 crystals, our DFT code and VASP agreed within 0.05 eV on a centre and 1 point on a share nine times in ten, but another choice of orbitals often changes a share by 10 to 60% of itself, and typically moves a centre by 0.1 eV, or by 0.3 for an early metal's d and 0.7 for a metal's p."}, "notes": ["Our DFT code projects the states on free atoms' orbitals, made orthogonal by Löwdin's method, and our own script averages over energy, so counts and shares are approximate.", "A shell's centre is the mean energy of the middle 80% of its filled states, over all its element's atoms, and its marks are the means around their 10% and 90% points. Its count includes its share of the bonds, so a formally empty shell has one too.", "Energies are from the Fermi level, and states are counted down to −12 eV, or −17 for Nb 4d, Bi 6s and Bi 6p. A shell may have gaps between its marks, so its centre is a mean and needn't be a level. Weight in a distant band can pull a mark far out, and the centre too.", "Densities of states are of both spins, and are converged to about 5%, except beside narrow peaks and in dips. Those at the Fermi level are averaged over about 0.1 eV, so beside a steep edge they take in its tail.", "The rest of the states lies in shells that aren't named, such as most elements' outer s, or in no orbital, as between the atoms. Most metals' empty p shells aren't projected on, so their neighbours' counts and shares take in part of that weight.", "These states are calculated without spin–orbit coupling, which would split Bi 6p."], "values": {"filled_shells": {"Nb 4d": {"electrons_per_atom": 3.9, "centre_eV": -3.5, "lower_mark_eV": -5.6, "upper_mark_eV": -0.6}, "Pd 4d": {"electrons_per_atom": 9.3, "centre_eV": -3.32, "lower_mark_eV": -5.2, "upper_mark_eV": -1.5}, "Bi 6s": {"electrons_per_atom": 1.7, "centre_eV": -11.46, "lower_mark_eV": -12.6, "upper_mark_eV": -3.6}, "Bi 6p": {"electrons_per_atom": 3.2, "centre_eV": -4.12, "lower_mark_eV": -6.2, "upper_mark_eV": -0.4}}, "states_at_the_fermi_level_per_eV_per_atom": 0.64, "mean_states_per_eV_per_atom_in_ranges_from_the_fermi_level": {"−1.5 to 0 eV": 0.63, "−0.3 to 0 eV": 0.55, "0 to 0.3 eV": 0.61, "0 to 1.5 eV": 0.74}, "shares_at_the_fermi_level_percent": {"Pd 4d": 43, "Nb 4d": 24, "Bi 6p": 24, "Bi 6s": 1, "the rest": 9}, "states_at_the_fermi_level_per_eV_per_atom_of_its_element": {"Nb 4d": 1.22, "Pd 4d": 0.37, "Bi 6s": 0.05, "Bi 6p": 1.22}}, "structure": {"cell": {"a": 4.001, "c": 8.168}, "sites": [["Nb", "1a", 0, 0, 0], ["Pd", "1c", 0.5, 0.5, 0], ["Pd", "1d", 0.5, 0.5, 0.5], ["Pd", "4i", 0, 0.5, 0.2292], ["Bi", "1b", 0, 0, 0.5]], "relaxed_in": "r²SCAN", "starting_structure": "a calculated one from the Alexandria database"}, "ground_state": {"method": "r²SCAN", "program": "our DFT code", "energy_above_hull_meV_per_atom": 36, "magnetic_order": "none"}, "notes_on_the_results": {"notes": ["Within 1.5 eV of the Fermi level the density of states, per eV and atom and averaged over about 0.1 eV, is highest (1.13) at −1.10 eV. Within 1.5 eV of the Fermi level it is lowest (0.26) at −0.55 eV."]}, "run_times": {"this_property": ["Our DFT code, r²SCAN single point with density of states (8 atoms, 405 k-points, 2,048-point k-mesh for the density of states): 42 s on 4 vCPUs (AMD EPYC)."]}}